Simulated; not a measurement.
{"formula": "LaFeAs2", "space_group": "Pmma", "property": "relaxed structure and formation energy", "method": {"name": "r²SCAN", "program": "dft", "known_error": "On magnetic metals in our tests, it missed measured formation enthalpies by 0.08 eV per atom and volumes by 2% on average. Its competing phases and elements may have used any of our builds. Put on one zero, their energies agreed within 0.13 meV per atom in nine of ten, but about one magnetic run in fifty ended in another state."}, "notes": ["The hull is built from a list of measured and predicted phases of these elements, in the same method. Most of those were relaxed by a learned potential and then loosely by DFT, which in a few left the potential's cell as it was.", "In our tests the cohesive energies of 22 transition metals missed by 0.4 eV per atom on average, and a compound carries its elements' errors in proportion.", "The states at the Fermi level are averaged over about 0.1 eV.", "A label such as La1 counts that element's sites, in the structure's order.", "Our list of phases has no other structure of this formula, so none was compared.", "r²SCAN puts the magnetic metals Cr, Fe and Co too low in energy beside many of their compounds, so one that has been made can seem unstable, most of all where that element is among its competing phases. In our tests, the formation energies of CoSb, Co₂P, Zr₂Co, HfCo₂, FeGe, FeSi and Cr₃Si lay about 0.1 to 0.2 eV per atom above measured ones, but those of Pt's alloys with Cr or Fe (CrPt₃, FePt, FePt₃ and Fe₃Pt) lay about as far below.", "r²SCAN can give a metal moments that are too large, or that the real one lacks, and can choose the wrong order."], "caution": "Some of these results are doubtful; see the notes after them.", "structure": {"cell": {"a": 5.614, "b": 5.675, "c": 10.624}, "sites": [["La", "2e", 0.25, 0, 0.2664], ["La", "2f", 0.25, 0.5, 0.7209], ["Fe", "4g", 0, 0.2749, 0], ["As", "2e", 0.25, 0, 0.8688], ["As", "2f", 0.25, 0.5, 0.1545], ["As", "4h", 0, 0.2282, 0.5]], "relaxed_in": "r²SCAN", "before_relaxation": {"source": "a guess, made by putting other elements into a known structure and scaling its cell", "space_group": "P4/nmm", "origin_choice": 2, "cell": {"a": 4.168, "c": 9.266}, "sites": [["La", "2c", 0.25, 0.25, 0.2342], ["Fe", "2a", 0.75, 0.25, 0], ["As", "2b", 0.75, 0.25, 0.5], ["As", "2c", 0.25, 0.25, 0.8585]]}}, "values": {"formation_energy_eV_per_atom": -0.932, "energy_above_hull_meV_per_atom": 40, "cohesive_energy_eV_per_atom": 4.52, "band_gap_eV": 0.0, "states_at_fermi_level_per_eV_per_atom": 0.34, "unenhanced_sommerfeld_coefficient_mJ_per_K2_per_mol_of_atoms": 0.81, "density_g_per_cm3": 6.76, "volume_Å3_per_atom": 21.15, "magnetic_order": "antiferromagnetic", "kind_of_order_is_decided_in_this_method": true, "net_moment_μB_per_formula_unit": 0.0, "dimensions_of_bonding": 3, "is_polar": false, "nearest_neighbours_Å": {"Fe–As": 2.51, "As–As": 2.59, "La–As": 3.08}, "neighbours": {"La1": "8 As (2 at 3.08, 4 at 3.13 and 2 at 3.15 Å), 4 Fe at 3.52 Å and 4 La at 3.99 Å", "La2": "8 As (2 at 3.10, 4 at 3.14 and 2 at 3.24 Å), 4 Fe at 3.52 Å and 4 La at 3.99 Å", "Fe": "4 As (2 at 2.51 and 2 at 2.52 Å), 4 Fe (1 at 2.56, 2 at 2.81 and 1 at 3.12 Å) and 4 La at 3.52 Å [FeAs₄ tetrahedron, angles 103 to 119°]", "As1": "4 Fe at 2.52 Å and 4 La (2 at 3.15 and 2 at 3.24 Å)", "As2": "4 Fe at 2.51 Å and 4 La (2 at 3.08 and 2 at 3.10 Å)", "As3": "4 As (1 at 2.59, 2 at 2.81 and 1 at 3.08 Å) and 4 La (2 at 3.13 and 2 at 3.14 Å)"}, "lowest_mixture_of_other_formulas": [{"formula": "FeAs", "space_group": "Pnma", "share_of_atoms": 0.5, "formation_energy_eV_per_atom": -0.105, "structure_is_from": "the Materials Project"}, {"formula": "LaAs", "space_group": "Fm-3m", "share_of_atoms": 0.5, "formation_energy_eV_per_atom": -1.838, "structure_is_from": "the Materials Project"}], "energy_above_that_mixture_meV_per_atom": 40}, "notes_on_the_results": {"notes": ["DFT reaches this structure both by itself and after a learned potential has taken the relaxation's first steps. No distortion of lower symmetry was looked for, except any that an order of spins or orbitals brings, so the crystal may be unstable against one.", "The crystal's relaxation began in space group P4/nmm with 8 atoms in the primitive cell, and didn't keep that symmetry.", "Through its 8 As, each La shares faces with 4 La, edges with 4 La and 4 Fe, and corners with 4 La and 8 Fe. Through its 4 As, Fe shares edges with 4 La and 4 Fe, and corners with 8 La and 4 Fe (Fe–As–Fe 98 to 113°).", "The formation energy is relative to double hcp La, ferromagnetic bcc Fe and black As (not its usual form).", "Against the structure on which the magnetic orders were first compared, the lowest one's relaxation strains the crystal by up to 2.0% and shifts atoms by up to 0.18 Å."]}, "run_times": {"relaxation_and_ground_state": ["The learned potential PET-OMat, first guess at the structure, which DFT may not use (8 atoms): 10 s on 4 vCPUs (AMD EPYC).", "r²SCAN single point, 6 runs: from 8 s (8 atoms, 256 k-points, light settings) to 26 s (8 atoms, 486 k-points, spin-polarised) on 4 vCPUs (AMD EPYC), summing to 1.8 min.", "r²SCAN single point, 12 runs (spin-polarised): from 11 s (16 atoms, 147 k-points, light settings) to 77 s (32 atoms, 256 k-points) on 16 vCPUs, summing to 5.5 min.", "r²SCAN relaxation, 6 runs (spin-polarised): from 10 s (8 atoms, 256 k-points, 2 steps) to 1.9 min (32 atoms, 256 k-points, 6 steps) on 16 vCPUs (AMD EPYC), summing to 4.8 min.", "r²SCAN relaxation, 3 runs (8 atoms): from 13 s (100 k-points, spin-polarised, 2 steps) to 22 s (100 k-points, spin-polarised, 7 steps) on 4 vCPUs (AMD EPYC), summing to 56 s.", "r²SCAN single point, 6 runs (spin-polarised): from 23 s (8 atoms, 64 k-points) to 71 s (8 atoms, 392 k-points, light settings) on 4 vCPUs (AMD EPYC), summing to 4.4 min.", "r²SCAN single point, 4 runs (16 atoms, spin-polarised): from 19 s (128 k-points, light settings) to 1.7 min (512 k-points) on 16 vCPUs (AMD EPYC), summing to 3.0 min.", "r²SCAN relaxation (16 atoms, 128 k-points, spin-polarised, 7 steps): 4.2 min on 16 vCPUs (AMD EPYC).", "r²SCAN single point with band energies (32 atoms, 256 k-points, bands at 88 k-points, spin-polarised): 2.9 min on 16 vCPUs (AMD EPYC).", "Together these used 5.9 vCPU-hours."]}}